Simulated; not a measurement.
{"formula": "Ca2YTcO6", "space_group": "P2_1/c", "property": "magnetic ground state among collinear orders", "method": {"name": "r²SCAN", "program": "dft", "known_error": "On insulators without a U in our tests, it told rightly whether a magnet has a net moment or is an antiferromagnet in 124 of 135, missed measured ordered moments by 0.4 μB on average, and gave an order to 9 of 22 that really have none. Its competing phases and elements may have used any of our builds. Put on one zero, their energies agreed within 0.13 meV per atom in nine of ten, but about one magnetic run in fifty ended in another state."}, "notes": ["The moments are spins alone, and a site's is that within a sphere whose radius is about 0.4 of its atom's shortest bond. That holds only a third to three quarters of a 4d or 5d ion's spin.", "A label such as O2 counts that element's sites, in the structure's order."], "caution": "Some of these results are doubtful; see the notes after them.", "values": {"magnetic_order": "ferromagnetic", "kind_of_order_is_decided_in_this_method": true, "net_moment_μB_per_formula_unit": 2.0, "magnetisation_T": 0.18, "site_moments_μB": {"Tc": 1.14, "O2": 0.07}, "list_of_orders": [{"order": "parallel spins", "energy_meV_per_magnetic_atom": 0}, {"order": "spins opposed in all of the Tc–Tc pairs at 5.56 Å, half at 5.65 Å and none at 5.78 Å", "energy_meV_per_magnetic_atom": 2.9}, {"order": "spins opposed in half of the Tc–Tc pairs at 5.56 Å, 1/4 at 5.65 Å and half at 5.78 Å", "energy_meV_per_magnetic_atom": 4.0}, {"order": "spins opposed in none of the Tc–Tc pairs at 5.56 Å, half at 5.65 Å and all at 5.78 Å", "energy_meV_per_magnetic_atom": 10.4}]}, "structure": {"cell": {"a": 5.562, "b": 5.778, "c": 9.705, "beta": 124.91}, "sites": [["Ca", "4e", 0.2669, 0.0561, 0.7474], ["Y", "2a", 0, 0, 0], ["Tc", "2d", 0.5, 0, 0.5], ["O", "4e", 0.1595, 0.0417, 0.2692], ["O", "4e", 0.2717, 0.6898, 0.0584], ["O", "4e", 0.3849, 0.2207, 0.0627]], "relaxed_in": "r²SCAN", "starting_structure": "a calculated one from the Alexandria database"}, "ground_state": {"method": "r²SCAN", "program": "dft", "energy_above_hull_meV_per_atom": 25}, "notes_on_the_results": {"notes": ["By their coarse meshes of k-points, the list's energies can be several meV off.", "This is the lowest state found from ten collinear starts. The list's distances and energies, per Tc, are from rougher runs with fewer k-points, on the structure relaxed from parallel spins. With the full k-points, and relaxed only where that promised a gain, the best other state lies 2.7 meV per Tc higher. The list leaves out further states, from +10.5 up.", "Without a U, the gap in r²SCAN of a compound with moments on an open d shell can be several times too narrow."]}}